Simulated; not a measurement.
{"material": "amorphous SiO₂/largely crystalline HfO₂ with an oxide layer of 75% Ga and 25% La", "family": "dipole layers between amorphous silica and largely crystalline hafnia", "design": {"dopant": "Ga", "codopant": "La", "share": 25}, "added_cations_1e14_per_cm2": {"Ga": 5.44, "La": 1.81}, "method": "Learned potentials made this structure. NEP89 quenched the two films, and PET-MAD relaxed them, and then, with every mass set to 25 u, melted the middle of the stack at 5000 K, held it at 3200 K for 4.5 ps, cooled it to 1400 K in 9 ps and then to 100 K, and relaxed it. r²SCAN at 500 eV (PAW, Γ point, dipole correction) then relaxed it for up to 12 steps, towards 0.12 eV/Å. Atoms tagged 0 stayed where the potentials put them, and those tagged 2 moved as one body. The undoped stacks' and crystalline oxides' values were calculated beforehand in the DFT code, with the same PAW files. A threshold shift is the vacuum step of a blank, which is the same stack with a layer of HfO₂, less this stack's.", "check_against_measurements": "This method missed its check: for six elements, differences between mean shifts were 0.32 V off, where 0.25 was allowed and predicting no change gives 0.44. That supports a large change's direction, and not its size. The other quantities are unchecked. No measured shift was compared for Ga.", "limits": "There is no silicon channel, gate metal or fixed charge, and the layer was put at the interface by hand. The potentials have no explicit long-range electrostatics. PET-MAD's energies favour large dipoles more than r²SCAN's do, so it probably exaggerates differences between layers. The slab's free faces can set its gap. The melt's height is fixed by an assumed volume for each oxide, which the added thickness mostly repeats.", "note": "This is one small glass. Its step scatters from glass to glass by 0.6 to 1.2 V, depending on the layer, so only the mean of many is a prediction. A state's shares are as the DFT code divides it among the atoms, and another division would give other shares.", "zero_of_the_shifts": "The blank only adds HfO₂ to HfO₂, which should shift nothing, yet its vacuum step lies 0.26 ± 0.05 V from that of the stack with no layer, for an unknown cause. So the zero of these shifts is unsure by about that much, and those from the blank were mostly more negative than the measured ones. This layer's mean shift is negative from the blank and positive from the stack with no layer, so the calculation doesn't show which way it moves a threshold.", "threshold_shift_of_all_cells_V": {"mean": -0.151, "standard_error": 0.07, "cells": 128, "mean_from_the_stack_with_no_layer": 0.114}, "r2SCAN": {"vacuum_step_hafnia_less_silica_eV": -1.595, "slab_gap_eV": 3.952, "highest_filled_state_shares": {"O": 0.92, "Si": 0.0, "Hf": 0.01, "Ga": 0.02, "La": 0.04}, "lowest_empty_state_shares": {"O": 0.51, "Si": 0.01, "Hf": 0.18, "Ga": 0.29, "La": 0.01}, "threshold_shift_V": 0.207, "largest_force_left_eV_per_angstrom": 0.232, "dopants": {"Ga": {"effective_coordination_number": 4.27, "oxygen_bond_angstrom": 1.898, "share_of_its_oxygens_on_Si": 0.35, "share_of_its_oxygens_on_Hf": 0.61}, "La": {"effective_coordination_number": 4.47, "oxygen_bond_angstrom": 2.408, "share_of_its_oxygens_on_Si": 0.58, "share_of_its_oxygens_on_Hf": 0.42}}, "Si_O_Si_bridges": 41, "oxygens_on_one_Si": 14, "O_O_bonds": 0}, "structure_from_the_learned_potentials": {"cell_angstrom": [10.5, 10.5, 28.0], "elements": "O O O Si O O Si Si O O O O O O Si O O Si Si O O O Si O O Si Si Si Si O O O Si Si O O O O O O O O O Si O Si O O O O O O Si Si Si O Si O Si O Si O O Si O Si Si O O O O O O O Hf O O O Hf O O O Hf O O O O Hf Hf Hf O Hf Hf Hf O Hf Hf O Hf O Hf Hf O O O Hf Hf O O O O O Hf O O O Hf O O O Hf Hf O Hf O Hf Hf O O O O O O O O O Hf O O O O O O O O O O O Ga O Ga O O Ga Ga O Ga La O Ga La O O O", "tags": "00101011101100111000011000001111010101111000110011001100011111110000110021212221121112122211212111211121221221111212221222212111111222112222121211111111111111111111", "positions_angstrom": [[1.993, 1.491, 8.633], [4.124, 2.274, 7.236], [10.302, 9.378, 12.986], [9.264, 4.665, 5.711], [8.915, 8.744, 9.562], [5.684, 2.677, 5.204], [4.597, 10.099, 9.311], [4.055, 2.435, 10.808], [8.286, 0.69, 10.209], [8.797, 4.752, 7.266], [4.878, 8.686, 15.087], [0.647, 5.645, 9.272], [2.145, 7.383, 7.696], [10.11, 0.345, 8.388], [6.251, 5.497, 10.129], [9.322, 6.399, 10.874], [6.041, 10.028, 12.87], [0.971, 0.713, 7.625], [4.201, 2.12, 5.63], [4.209, 0.537, 5.268], [8.827, 8.846, 5.721], [2.815, 2.37, 11.816], [8.715, 10.26, 8.988], [0.707, 1.694, 6.342], [6.186, 9.282, 5.7], [2.077, 8.446, 6.463], [9.853, 7.606, 6.031], [4.667, 9.713, 6.089], [5.953, 9.783, 14.526], [5.055, 7.777, 12.132], [6.876, 5.165, 11.568], [6.51, 4.442, 8.91], [0.854, 7.152, 8.66], [2.936, 5.354, 14.22], [7.365, 2.613, 7.335], [5.372, 2.863, 11.615], [4.688, 10.034, 7.677], [3.394, 9.074, 9.642], [7.037, 6.848, 9.616], [0.924, 8.238, 9.849], [1.955, 9.946, 11.607], [10.065, 7.369, 7.657], [2.804, 2.816, 5.057], [7.881, 3.848, 8.253], [4.375, 1.032, 9.994], [6.093, 8.9, 11.673], [1.689, 9.894, 7.068], [1.978, 3.761, 7.334], [0.186, 4.282, 11.559], [4.67, 5.888, 10.344], [3.549, 8.567, 5.788], [7.71, 10.076, 7.724], [2.238, 8.69, 10.666], [10.022, 4.957, 10.252], [2.926, 2.761, 8.203], [8.186, 3.61, 5.038], [1.425, 3.113, 5.949], [5.849, 9.468, 10.18], [8.245, 7.566, 10.395], [7.637, 8.349, 11.718], [4.068, 6.577, 11.68], [6.76, 2.754, 16.533], [6.764, 9.865, 17.239], [1.143, 10.324, 12.977], [9.304, 6.249, 5.295], [7.235, 2.443, 5.713], [7.643, 9.903, 6.114], [7.726, 0.898, 5.422], [8.963, 3.92, 9.544], [3.56, 3.393, 9.542], [0.268, 4.088, 5.378], [0.856, 7.983, 5.48], [8.145, 4.749, 22.909], [9.272, 8.304, 19.264], [1.601, 2.996, 22.533], [6.487, 4.262, 14.587], [8.143, 1.25, 22.905], [0.13, 9.998, 21.148], [9.516, 8.247, 21.434], [4.03, 1.173, 19.259], [6.754, 8.06, 18.977], [0.128, 2.999, 21.146], [2.869, 8.562, 15.472], [9.272, 1.089, 19.469], [3.678, 7.208, 17.04], [2.853, 10.004, 20.95], [4.128, 8.258, 19.265], [1.602, 9.998, 22.535], [1.602, 6.496, 22.529], [6.853, 6.497, 22.537], [1.687, 4.406, 13.797], [2.968, 2.938, 18.749], [4.268, 8.249, 21.432], [2.72, 9.963, 18.755], [2.896, 8.249, 22.901], [7.962, 10.011, 18.889], [5.383, 8.286, 17.495], [9.682, 8.292, 15.757], [6.849, 2.997, 22.534], [1.531, 8.314, 19.214], [7.753, 6.284, 18.857], [10.252, 4.65, 17.42], [0.453, 1.248, 22.961], [3.674, 4.833, 19.216], [2.896, 4.747, 22.9], [9.516, 1.248, 21.434], [8.226, 2.967, 15.137], [5.705, 8.251, 22.962], [5.378, 2.996, 21.144], [2.131, 9.895, 14.196], [9.188, 2.787, 17.597], [6.762, 4.56, 18.458], [5.519, 1.18, 17.222], [2.854, 6.499, 20.946], [9.524, 10.238, 17.438], [5.38, 6.499, 21.147], [4.263, 1.247, 21.434], [0.455, 4.75, 22.959], [3.888, 4.887, 15.428], [8.104, 9.998, 20.95], [6.851, 9.998, 22.534], [9.514, 4.748, 21.434], [8.146, 8.248, 22.907], [5.589, 4.476, 16.379], [0.455, 8.245, 22.96], [2.758, 6.66, 18.788], [0.061, 8.097, 17.7], [1.356, 3.608, 17.851], [7.961, 2.746, 13.122], [1.58, 1.131, 18.486], [2.232, 6.85, 14.542], [8.102, 6.498, 20.951], [0.13, 6.497, 21.14], [5.704, 4.747, 22.958], [6.823, 1.36, 18.814], [9.295, 4.852, 19.293], [4.267, 4.747, 21.43], [5.702, 1.247, 22.96], [2.849, 2.993, 20.947], [2.895, 1.249, 22.91], [6.466, 6.601, 16.643], [8.1, 3.001, 20.95], [9.006, 6.473, 17.28], [5.382, 9.999, 21.141], [1.645, 9.199, 16.92], [4.136, 10.004, 17.247], [9.643, 4.275, 15.555], [3.905, 5.533, 12.894], [6.485, 3.816, 12.706], [4.362, 2.917, 17.261], [10.35, 1.401, 18.04], [7.412, 9.042, 14.826], [8.896, 1.072, 14.97], [1.33, 3.099, 12.49], [7.785, 2.976, 18.951], [2.617, 7.301, 11.469], [8.837, 9.939, 15.689], [10.4, 6.777, 13.262], [1.069, 6.304, 17.672], [8.062, 7.123, 15.619], [8.61, 0.615, 12.414], [5.717, 0.709, 15.208], [8.537, 6.383, 14.075], [0.551, 1.382, 12.888]]}, "structure_after_r2SCAN": {"cell_angstrom": [10.5, 10.5, 28.0], "elements": "O O O Si O O Si Si O O O O O O Si O O Si Si O O O Si O O Si Si Si Si O O O Si Si O O O O O O O O O Si O Si O O O O O O Si Si Si O Si O Si O Si O O Si O Si Si O O O O O O O Hf O O O Hf O O O Hf O O O O Hf Hf Hf O Hf Hf Hf O Hf Hf O Hf O Hf Hf O O O Hf Hf O O O O O Hf O O O Hf O O O Hf Hf O Hf O Hf Hf O O O O O O O O O Hf O O O O O O O O O O O Ga O Ga O O Ga Ga O Ga La O Ga La O O O", "tags": "00101011101100111000011000001111010101111000110011001100011111110000110021212221121112122211212111211121221221111212221222212111111222112222121211111111111111111111", "positions_angstrom": [[1.993, 1.491, 8.633], [4.124, 2.274, 7.236], [9.964, 9.749, 13.333], [9.264, 4.665, 5.711], [8.906, 8.8, 9.608], [5.684, 2.677, 5.204], [4.568, 10.137, 9.304], [4.078, 2.455, 10.773], [8.177, 0.801, 10.056], [8.797, 4.752, 7.266], [4.681, 8.584, 14.921], [0.656, 5.639, 9.255], [2.145, 7.383, 7.696], [10.11, 0.345, 8.388], [6.208, 5.573, 10.019], [9.288, 6.375, 10.841], [6.023, 9.982, 12.832], [0.971, 0.713, 7.625], [4.201, 2.12, 5.63], [4.209, 0.537, 5.268], [8.827, 8.846, 5.721], [2.817, 2.29, 11.756], [8.708, 10.279, 8.961], [0.707, 1.694, 6.342], [6.186, 9.282, 5.7], [2.077, 8.446, 6.463], [9.853, 7.606, 6.031], [4.667, 9.713, 6.089], [5.806, 9.686, 14.468], [5.047, 7.716, 12.13], [6.77, 5.251, 11.481], [6.501, 4.471, 8.858], [0.854, 7.152, 8.66], [2.778, 5.41, 14.041], [7.365, 2.613, 7.335], [5.367, 2.893, 11.609], [4.688, 10.034, 7.677], [3.235, 9.328, 9.714], [7.06, 6.884, 9.514], [0.853, 8.259, 9.8], [1.51, 9.892, 11.638], [10.065, 7.369, 7.657], [2.804, 2.816, 5.057], [7.881, 3.848, 8.253], [4.494, 1.108, 9.931], [6.07, 8.844, 11.652], [1.689, 9.894, 7.068], [1.978, 3.761, 7.334], [0.131, 4.259, 11.502], [4.627, 5.987, 10.198], [3.549, 8.567, 5.788], [7.71, 10.076, 7.724], [2.095, 8.766, 10.672], [9.999, 4.978, 10.199], [2.926, 2.761, 8.203], [8.186, 3.61, 5.038], [1.425, 3.113, 5.949], [5.768, 9.409, 10.168], [8.239, 7.573, 10.372], [7.602, 8.299, 11.696], [4.014, 6.609, 11.568], [6.436, 2.624, 16.522], [6.222, 9.734, 17.118], [0.912, 10.476, 13.029], [9.304, 6.249, 5.295], [7.235, 2.443, 5.713], [7.643, 9.903, 6.114], [7.726, 0.898, 5.422], [8.951, 3.903, 9.536], [3.54, 3.423, 9.538], [0.268, 4.088, 5.378], [0.856, 7.983, 5.48], [7.753, 4.578, 22.593], [8.889, 8.133, 18.946], [1.208, 2.825, 22.217], [6.17, 4.082, 14.57], [7.75, 1.079, 22.588], [-0.263, 9.826, 20.831], [9.123, 8.076, 21.118], [3.642, 0.994, 18.93], [6.368, 7.921, 18.787], [-0.265, 2.828, 20.83], [2.616, 8.586, 15.282], [8.922, 0.885, 19.119], [3.257, 7.13, 16.784], [2.46, 9.833, 20.634], [3.723, 8.11, 18.992], [1.209, 9.826, 22.219], [1.209, 6.325, 22.212], [6.46, 6.326, 22.22], [1.563, 4.377, 13.69], [2.573, 2.777, 18.454], [3.875, 8.078, 21.115], [2.286, 9.81, 18.443], [2.503, 8.078, 22.585], [7.594, 9.827, 18.575], [4.996, 8.128, 17.296], [9.574, 7.92, 15.346], [6.456, 2.826, 22.217], [1.132, 8.137, 18.898], [7.356, 6.173, 18.57], [9.922, 4.535, 17.199], [0.06, 1.077, 22.645], [3.316, 4.676, 18.896], [2.504, 4.576, 22.583], [9.123, 1.076, 21.118], [7.93, 2.856, 15.109], [5.312, 8.08, 22.645], [4.985, 2.825, 20.827], [2.006, 10.104, 14.149], [8.852, 2.635, 17.246], [6.353, 4.428, 18.3], [5.119, 1.033, 17.054], [2.462, 6.328, 20.629], [9.153, 9.989, 17.002], [4.988, 6.328, 20.831], [3.87, 1.076, 21.117], [0.062, 4.579, 22.643], [3.643, 4.927, 15.289], [7.711, 9.827, 20.634], [6.458, 9.826, 22.217], [9.121, 4.577, 21.118], [7.754, 8.076, 22.591], [5.223, 4.337, 16.305], [0.062, 8.074, 22.644], [2.366, 6.5, 18.482], [-0.312, 7.949, 17.368], [1.006, 3.499, 17.576], [7.899, 2.99, 13.066], [1.176, 1.001, 18.155], [2.034, 6.872, 14.284], [7.71, 6.326, 20.635], [-0.262, 6.326, 20.823], [5.311, 4.576, 22.642], [6.443, 1.179, 18.638], [8.911, 4.696, 18.985], [3.874, 4.576, 21.113], [5.309, 1.076, 22.644], [2.456, 2.822, 20.63], [2.502, 1.078, 22.593], [6.073, 6.449, 16.552], [7.707, 2.83, 20.633], [8.603, 6.359, 16.992], [4.99, 9.827, 20.824], [1.234, 9.114, 16.642], [3.663, 9.844, 16.915], [9.417, 4.24, 15.275], [3.768, 5.496, 12.719], [6.345, 3.992, 12.693], [3.947, 2.769, 16.977], [9.938, 1.149, 17.643], [7.232, 8.899, 14.859], [8.508, 0.995, 14.791], [1.343, 3.088, 12.358], [7.365, 2.802, 18.609], [2.611, 7.395, 11.384], [9.001, 9.701, 15.018], [9.979, 5.964, 13.497], [0.7, 6.147, 17.354], [7.635, 7.044, 15.399], [8.42, 0.96, 12.224], [5.466, 0.624, 15.072], [7.906, 6.149, 13.898], [0.418, 1.534, 12.813]]}, "run_times": ["melt and quench of 2 cells with the learned potential PET-MAD, 64 runs (164 atoms): 2,254 to 5,695 s each on 4 vCPUs (AMD EPYC, Intel Xeon).", "r²SCAN relaxation, 128 runs (164 atoms): 129 to 1,368 s each on 16 vCPUs (AMD EPYC, Intel Xeon).", "HSE06 single point, 4 runs (164 atoms): 398 to 776 s each on 16 vCPUs (AMD EPYC)."]}